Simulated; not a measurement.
{"formula": "Ca3Cr2Si3O12", "space_group": "Ia-3d", "property": "lattice thermal conductivity", "of": {"temperature_K": 600}, "method": {"name": "the phonons' Boltzmann equation with three-phonon, four-phonon and isotope scattering but none by spins, and wave-like tunnelling between branches, on forces from r²SCAN+U", "program": "The DFT code, phono3py 4.13 and FourPhonon 1.3, with our own scripts for the force constants", "known_error": "Our test against measurement left out runs that failed such a check."}, "notes": ["The forces are those of the antiferromagnetic state that was calculated, at 0 K. Heat that the spins carry is left out, and so is their scattering of phonons. That scattering would lower the lattice's part, above all where the spins are disordered. In our test at 300 K, MnF₂, MnO and MnTe, and NiO and Fe₂O₃ with a U, came out at 0.7 to 1.4 times their measured conductivities, but Cr₂O₃ at 3.4 times.", "Wavevectors q are in the reciprocal axes of the conventional cell.", "The remaining notes are on the crystal's structure and ground state.", "In our tests on oxides, the gap in r²SCAN with a U missed measured ones by 0.5 eV on average, and was about as often too wide as too narrow.", "r²SCAN+U can choose the wrong magnetic order, or give one to a crystal that really has none."], "caution": "Some of these results are doubtful; see the notes after them.", "values": {"conductivity_W_per_m_K": null}, "structure": {"cell": {"a": 12.008}, "sites": [["Ca", "24c", 0.125, 0, 0.25], ["Cr", "16a", 0, 0, 0], ["Si", "24d", 0.375, 0, 0.25], ["O", "96h", 0.0392, 0.0479, 0.6545]], "relaxed_in": "r²SCAN+U (U = 1 eV on Cr)", "starting_structure": "a measured one from the Crystallography Open Database"}, "ground_state": {"method": "r²SCAN+U", "program": "dft", "energy_above_hull_meV_per_atom": 0, "magnetic_order": "antiferromagnetic"}, "notes_on_the_results": {"notes": ["The conductivity isn't settled, since the mesh of phonons is too coarse for it.", "The solution itself came to 4.78 W/(m K), as a mean over directions. That and the figures below may be far off, and count as no values. The force constants were fitted to the forces in 18 randomly displaced supercells, with Born charges found by perturbation theory with PBEsol+U, on the crystal as relaxed in that, with a U of 2.8 eV on Cr.", "The heat capacity is 3.40 MJ/(m³ K). In displacements as large as classical thermal motion's, the cubic forces are 19% of the harmonic ones. The strongest bonds set that figure, which says little of a loosely held atom. Over all the modes, most of which carry little heat, the phonons' widths are on average 1.9% of their frequencies. Four-phonon collisions make 6% of the scattering of those that carry the heat.", "Half of the heat is carried by phonons below 83 cm⁻¹, and nine tenths below 236, in a spectrum that reaches 1000 and whose widest gap runs from 644 to 820. Half is carried by free paths of over 29 nm, in modes that hold 0.47% of the heat capacity. Half is carried by phonons that are faster than 4.7 km/s, and half by those that live longer than 4.3 ps. These medians follow whichever modes still carry the heat, so more scattering can raise them.", "By frequency, in steps of 50 cm⁻¹ from zero, the shares of the heat are 7, 52, 24, 5, 4, 2 and 1%, with 5% above 350. By branch, counted from the lowest at each wavevector, the first 6 carry 18, 20, 31, 2, 4 and 2%, and the other 234 together 22%.", "These are the 8 modes with the largest shares of the heat on this mesh of 125 wavevectors, each with its number of equivalent wavevectors, its frequency, speed and lifetime, and their joint share: branch 3 at q = (1/5, 1/5, 0), ×12, 67 cm⁻¹, 8.3 km/s, 10 ps, 17.2%; branch 3 at q = (2/5, 1/5, 1/5), ×24, 114 cm⁻¹, 7.8 km/s, 3.9 ps, 8.4%; branch 1 at q = (2/5, 1/5, 1/5), ×24, 66 cm⁻¹, 4.8 km/s, 7.9 ps, 6.3%; branch 2 at q = (1/5, 1/5, 0), ×12, 42 cm⁻¹, 5.3 km/s, 8.1 ps, 5.4%; branch 2 at q = (2/5, 1/5, 1/5), ×24, 69 cm⁻¹, 4.9 km/s, 6.0 ps, 5.2%; branch 1 at q = (3/5, 1/5, 0), ×24, 81 cm⁻¹, 4.3 km/s, 6.5 ps, 3.9%; branch 2 at q = (3/5, 1/5, 0), ×24, 84 cm⁻¹, 4.6 km/s, 4.8 ps, 3.1%; branch 2 at q = (2/5, 0, 0), ×6, 52 cm⁻¹, 4.6 km/s, 14 ps, 2.9%. The modes nearest Γ also stand for the longer waves that the mesh misses, so their shares, and those of the lowest frequencies, depend on the mesh.", "It would be 5% higher without four-phonon scattering, 11% higher with one isotope of each element, and 1% higher by relaxation times. Tunnelling between modes gives 28% of it, or 1.3 W/(m K), which is left out of the shares of the heat above. Our own correction for the longest sound waves, which phono3py's mesh samples poorly, gives 12% of the conductivity. In grains of 100 nm, whose walls scatter every phonon, it is 3.91 W/(m K), or 82% as much. That includes 1.3 W/(m K) of tunnelling, which was calculated again with the walls' scattering added to the modes' widths. Of the heat in those grains, tunnelling aside, half is carried below 107 cm⁻¹ and nine tenths below 266, and the lowest three branches carry 61%. Tunnelling isn't calculated again for the mean values without four-phonon scattering and with one isotope of each element, but is held at 1.3 W/(m K).", "By the fitted force constants, the lowest optical mode at Γ is 142 cm⁻¹, with 64% of its kinetic energy on Ca, 18% on O and 17% on Cr; and the lowest mode of the waves that double the cell, at N, is 90 cm⁻¹, moving the atoms mostly across the wavevector, with 36% of its kinetic energy on O, 28% on Ca, 21% on Cr and 15% on Si. A mode can be low because its atoms are heavy, so these shares needn't show which atom is held most loosely.", "A separate calculation of its harmonic spectrum, by frozen waves, found no imaginary mode at its own wavevectors."]}, "run_times": {"this_property": ["Drawing of randomly displaced supercells: 5 s on 4 vCPUs (AMD EPYC).", "r²SCAN+U single point, 22 runs (spin-polarised): from 62 s (320 atoms, 1 k-point) to 4.6 min (400 atoms, 2 k-points) on 16 vCPUs, summing to 53 min.", "PBEsol+U single point, 2 runs (80 atoms, spin-polarised): 21 s (3×3×3 k-mesh) and 30 s (4×4×4 k-mesh) on 16 vCPUs (AMD EPYC).", "PBEsol+U relaxation (80 atoms, 3×3×3 k-mesh, spin-polarised, 6 steps): 41 s on 16 vCPUs (AMD EPYC).", "PBEsol+U single point with band energies, 2 runs (80 atoms, 4×4×4 k-mesh, spin-polarised): 40 s (bands at 2 k-points) and 46 s (bands at 8 k-points) on 16 vCPUs (AMD EPYC).", "PBEsol+U DFPT permittivity and Born charges with their ground state (80 atoms, 3×3×3 k-mesh, spin-polarised): 10 min on 16 vCPUs (AMD EPYC).", "phono3py and FourPhonon, phonon Boltzmann transport with three-phonon scattering and randomly sampled four-phonon processes, after a fit of force constants to given forces (80 atoms, 125 three-phonon q-points): 13 min on 32 vCPUs (AMD EPYC).", "Together these used 24 vCPU-hours."]}}